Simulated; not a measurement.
{"step": "AlH2(N(CH3)3)* → AlH2* + N(CH3)3*", "face": "NiAl(110)", "about": "Part of a network of reactions for the thermal atomic layer deposition of NiAl on itself. The slab was cut from the crystal at rev-vdW-DF2's lattice (a = 2.881 Å), and is 6.2 Å thick, with its lowest 50% of atoms held and Al and Ni outermost. In rev-vdW-DF2 it had the lowest surface energy of 8 endings of 5 low-index faces that aren't polar, each in its smallest cell, at chemical potentials midway between those of the film's equilibria with its two neighbouring solids. In rev-vdW-DF2's tests of this slab with Cl, CO and an adatom, a finer k-mesh than the energies' moved an energy of adsorption by up to 0.02 eV (1.2%), a wider cell (where the site was the same) by 0.01 eV (1.1%), and more held layers by 0.04 eV (2.9%), where the percentages are of those energies' mean size.", "method": "Plane-wave PAW DFT in our DFT code. rev-vdW-DF2 made the structures and vibrations, from starts that learned potentials proposed, and r²SCAN+rVV10, optB88-vdW and RPBE are single points on those structures. optB88-vdW is close kin to rev-vdW-DF2, so their agreement shows little, and RPBE has no dispersion, so it binds large fragments too weakly. A star marks what is adsorbed. Each fragment is alone in its cell on a clean face, where a film that grows is crowded and rough. Energies are electronic, with no zero-point energy unless they say so. The slab is Al32Ni32, with its lowest 32 atoms held, in a cell of 0.94 nm² by 25 Å, with a dipole correction. Its k-mesh is 2×2 shifted for structures and 3×3 for energies, which are extrapolated from a Gaussian smearing of 0.2 eV. Each energy had a search for lower electronic states. rev-vdW-DF2's also tested for a magnet, and the other methods have spin only where it found one. Wavenumbers are with the slab held still, so by the reduced mass the stretch of a bond to one of its atoms is too low, by up to about half where that atom is much the lighter. Reactants and products are each at their lowest found, and apart, from runs that aren't among those timed here. Atoms count as bonded within 1.22 times the sum of their covalent radii plus 0.1 Å, and hollows of different stacking aren't told apart.", "search": "The learned potential PET-MAD began 18 scans and 40 guesses with the bonds half made, and refined the lowest, which it also tried at 24 other places. Another learned potential climbed from 32 copies of the lowest tops. DFT tried 4 of the lowest paths, and a lower one may exist. Moves between sites and conformers are taken to be faster than the step. One calculator jumped between all these structures, which is the likely cause of any warning on its trajectory's energy.", "known_errors": ["Against 15 barriers of small molecules on Ru, Rh, Ir and NiAl, derived from measurements (three are those of functionals that match molecular beams, one of them RPBE), the mean absolute error was 0.41 eV (46% of the mean size) in rev-vdW-DF2, 0.50 (55%) in r²SCAN+rVV10, 0.35 (39%) in optB88-vdW and 0.16 (18%) in RPBE. On average rev-vdW-DF2 put the 7 from the gas 0.56 eV (77%) too low, the 5 splittings on the surface 0.29 eV (31%) too low and the 3 recombinations 0.28 eV (22%) too high. In rev-vdW-DF2, 29 differences between them of over 0.2 eV (0.87 on average) were 58% off, and 86% had the right sign. So rev-vdW-DF2 missed our pass mark (0.2 eV and 25%, with differences under 50% off and 85% right in sign). RPBE met it. Trends between faces are barely tested. No measured case had a halogen, a precursor or a large ligand, or was on Mo or a silicide.", "In all 26 whole reactions that were checked against tabulated enthalpies (of metal halides, carbonyls and RuO₄), all four methods put the way from the gaseous precursor to the film too far uphill, by a mean 1.6 to 1.9 eV a molecule (47% to 57% of the mean size). Their spread doesn't show this error, and how it's shared among the steps is unknown.", "A random 162 steps were searched again on PET-MAD alone, about three times as hard and from another seed. In rev-vdW-DF2 its top was over 0.1 eV lower (about 14% of a typical barrier) in 24, and that much higher in 11. Only 10 of the lower ones were converged saddles that lead to the products, and those were at most 0.5 eV lower.", "As a test of the program alone, VASP made r²SCAN+rVV10 single points on the same structures for 1099 steps of smaller fragments without spin. Its barriers differed from our DFT code's by a mean 0.004 eV (0.6% of their mean size), and by at most 0.03."], "outcome": "The top is a saddle that was converged on DFT's forces, with a negative curvature along its mode. DFT relaxations from its two sides gave the structures before and after it. Those could stop at 0.05 eV/Å, so either may be a shelf and no true minimum.", "top_above_the_reactants_eV": {"rev-vdW-DF2": 0.71, "r²SCAN+rVV10": 0.81, "optB88-vdW": 0.69, "RPBE": 0.56, "range": "0.25 eV, 36% of their mean size (0.12 eV without RPBE)"}, "reaction_energy_eV": {"rev-vdW-DF2": 0.13, "r²SCAN+rVV10": 0.17, "optB88-vdW": 0.13, "RPBE": 0.28, "range": "0.15 eV, 85% of their mean size (0.04 eV without RPBE)", "signs": "agree"}, "rates": {"about": "By transition-state theory, at kT/h over the highest in free energy of the top and the two sides, with no tunnelling, diffusion or count of equivalent paths. Where two fragments meet, a constant is per site, and is to be multiplied by both coverages. The adsorbate's atoms vibrate harmonically on a rigid slab, with imaginary modes and those under 50 cm⁻¹ raised to that, which understates the entropy of what is loosely bound.", "°C": [200, 300, 400], "forward": {"rev-vdW-DF2_zero_point_change_to_the_top_eV": -0.07, "rev-vdW-DF2_prefactor_over_the_top_at_300_°C_per_s": "2.5e+13", "log10_rate_constant_per_s": {"rev-vdW-DF2": [6.6, 7.8, 8.7], "r²SCAN+rVV10": [5.5, 6.9, 7.9], "optB88-vdW": [6.8, 8.0, 8.8], "RPBE": [8.1, 9.1, 9.8], "range": [2.6, 2.2, 1.9], "range_without_RPBE": [1.3, 1.1, 0.9]}}, "backward": {"rev-vdW-DF2_zero_point_change_to_the_top_eV": -0.04, "rev-vdW-DF2_prefactor_over_the_top_at_300_°C_per_s": "2.2e+13", "log10_rate_constant_per_s": {"rev-vdW-DF2": [7.5, 8.6, 9.3], "r²SCAN+rVV10": [6.9, 8.0, 8.8], "optB88-vdW": [7.7, 8.7, 9.4], "RPBE": [10.6, 11.1, 11.5], "range": [3.7, 3.1, 2.7], "range_without_RPBE": [0.8, 0.7, 0.6]}}}, "in_rev-vdW-DF2": {"apart": {"AlH2(N(CH3)3)*": "Al to 2 Al and 2 Ni; H to 1 Ni", "AlH2*": "Al to 2 Al and 2 Ni; H to 1 Ni", "N(CH3)3*": "N to 1 Al"}, "along_the_path": {"before": {"eV_against_the_top_on_the_structures_mesh": -0.71, "parting_Al1–N6_Å": 2.1, "bonded": "Al to 2 Al and 2 Ni; H to 1 Ni"}, "top": {"eV_against_the_top_on_the_structures_mesh": 0.0, "parting_Al1–N6_Å": 3.65, "bonded": "Al to 2 Al and 2 Ni; H to 1 Ni"}, "after": {"eV_against_the_top_on_the_structures_mesh": -0.48, "parting_Al1–N6_Å": 4.18, "bonded": "Al to 2 Al and 2 Ni; N to 1 Al; H to 1 Ni"}}, "at_the_top": {"bonds_to_the_slab_Å": {"Al1–Ni(s)": [2.35, 2.39], "Al1–Al(s)": [2.81, 2.82], "H15–Ni(s)": [1.56]}, "own_bonds_Å": {"C2–N6": 1.46, "N6–C7": 1.46, "N6–C11": 1.46, "Al1–H15": 1.86, "Al1–H16": 1.59}, "bader_charge_e": 0.53, "bader_charges_e": {"Al1": 1.69, "C2": 0.33, "N6": -0.96, "C7": 0.33, "C11": 0.33}, "work_function_eV": {"clean": 4.89, "with_it": 4.46}, "d_band_centre_of_the_bonded_atoms_when_clean_eV": -1.53, "largest_move_of_a_slab_atom_Å": 0.21, "wavenumbers_cm-1": "42i 32 49 62 90 98 138 178 265 280 294 297 302 383 411 418 425 486 817 888 1022 1023 1034 1080 1085 1165 1251 1254 1387 1390 1416 1425 1428 1430 1446 1452 1457 1614 1873 2814 2819 2831 2954 2965 2968 2996 3016 3019", "structure_Å": "Al1 0.00 0.00 1.81; C2 -1.56 4.42 3.40; H3 -0.82 5.05 2.89; H4 -1.76 4.87 4.40; H5 -2.49 4.45 2.81; N6 -1.08 3.05 3.50; C7 0.18 3.01 4.23; H8 0.08 3.42 5.27; H9 0.94 3.60 3.70; H10 0.54 1.97 4.31; C11 -2.09 2.22 4.14; H12 -2.36 2.58 5.16; H13 -3.01 2.21 3.52; H14 -1.73 1.18 4.23; H15 1.12 1.46 1.56; H16 0.02 -0.24 3.38; Al(s) -1.68 1.30 -0.03; Al(s) 1.77 -1.15 -0.05; Ni(s) -0.79 -1.08 -0.12; Ni(s) 0.93 1.29 0.03"}}, "run_times": ["a search for a fragment's poses with the learned potential PET-MAD (80 atoms): 542 s on 16 vCPUs (AMD EPYC).", "a search for a step's saddles with the learned potential PET-MAD (80 atoms): 1,102 s on 16 vCPUs (AMD EPYC).", "rev-vdW-DF2 search for a saddle and its ends in our DFT code, with the learned potential PET-MAD choosing the steps, 2 runs (80 atoms): 323 to 743 s each on 16 vCPUs (AMD EPYC).", "rev-vdW-DF2 relaxation of a slab in our DFT code (64 atoms): 23 s on 16 vCPUs (AMD EPYC).", "rev-vdW-DF2 single point on a slab in our DFT code, with a search for lower electronic states, 3 runs (64 to 80 atoms): 12 to 205 s each on 16 vCPUs (AMD EPYC).", "r²SCAN+rVV10 single point on a slab in our DFT code, with a search for lower electronic states, 2 runs (64 to 80 atoms): 68 to 158 s each on 16 vCPUs (AMD EPYC).", "optB88-vdW single point on a slab in our DFT code, with a search for lower electronic states, 2 runs (64 to 80 atoms): 25 to 45 s each on 16 vCPUs (AMD EPYC).", "RPBE single point on a slab in our DFT code, with a search for lower electronic states, 2 runs (64 to 80 atoms): 17 to 33 s each on 16 vCPUs (AMD EPYC).", "searches for saddles and their ends with a learned potential, and not DFT (80 atoms): 9 s on one shared H100.", "rev-vdW-DF2 force constants of an adsorbate by finite differences in our DFT code, 3 runs (80 atoms): 353 to 500 s each on 16 vCPUs (AMD EPYC)."]}